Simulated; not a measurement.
{"material": "amorphous SiO₂/largely crystalline HfO₂ with an oxide layer of 50% Al and 50% Mg, at 3.6×10¹⁴ cations/cm²", "family": "thinner and thicker dipole layers between amorphous silica and largely crystalline hafnia", "design": {"dopant": "Mg", "codopant": "Al", "share": 50, "cations": 4}, "added_cations_1e14_per_cm2": {"Al": 1.81, "Mg": 1.81}, "method": "Learned potentials made this structure. NEP89 quenched the two films, and PET-MAD relaxed them, and then, with every mass set to 25 u, melted the middle of the stack at 5000 K, held it at 3200 K for 4.5 ps, cooled it to 1400 K in 9 ps and then to 100 K, and relaxed it. r²SCAN at 500 eV (PAW, Γ point, dipole correction) then relaxed it for up to 12 steps, towards 0.12 eV/Å. Atoms tagged 0 stayed where the potentials put them, and those tagged 2 moved as one body. The undoped stacks' and crystalline oxides' values were calculated beforehand in the DFT code, with the same PAW files. A threshold shift is the vacuum step of a blank, which is the same stack with a layer of HfO₂, less this stack's. The blank's layer has as many cations as this one. What HSE06 adds to the blank is taken from a blank with eight. No cell was tested for whether bonds still join the silica to the hafnia.", "check_against_measurements": "At this dose the method failed its check. With La, Al and Y, mean shifts from the blank were 0.165 V off, where predicting no shift gives 0.166, though the three came out in the measured order. From the stack with no layer, which wasn't the check's zero, they were 0.05 V off. The measured values were interpolated or scaled from other doses, and the other elements and quantities are unchecked at this one. Measured with Al alone, in other stacks: +40 mV for each 10¹⁴/cm² (Suarez-Segovia et al., IEEE Electron Device Letters), and +0.12 V for 0.56 nm of its oxide (Zheng et al., IEEE Transactions on Electron Devices, 2022). Measured with Mg alone, in other stacks: −0.2 V (Ritzenthaler et al., ICICDT 2015) and −0.5 V (Sato et al., VLSI Symposium 2008), both at unknown doses.", "limits": "There is no silicon channel, gate metal or fixed charge, and the layer was put at the interface by hand. The potentials have no explicit long-range electrostatics. PET-MAD's energies favour large dipoles more than r²SCAN's do, so it probably exaggerates differences between layers. The slab's free faces can set its gap. The melt's height is fixed by an assumed volume for each oxide, which the added thickness mostly repeats.", "note": "This is one small glass. Its step scatters from glass to glass by 0.6 to 1.2 V, depending on the layer, so only the mean of many is a prediction. A state's shares are as the DFT code divides it among the atoms, and another division would give other shares.", "zero_of_the_shifts": "The blank only adds HfO₂ to HfO₂, which should shift nothing, yet its vacuum step lies 0.21 ± 0.05 V from that of the stack with no layer, for an unknown cause. So the zero of these shifts is unsure by about that much, and those from the blank were mostly more negative than the measured ones. This layer's mean shift is negative from the blank and positive from the stack with no layer, so the calculation doesn't show which way it moves a threshold.", "threshold_shift_of_all_cells_V": {"mean": -0.054, "standard_error": 0.075, "cells": 126, "mean_from_the_stack_with_no_layer": 0.156}, "r2SCAN": {"vacuum_step_hafnia_less_silica_eV": -1.375, "slab_gap_eV": 4.155, "highest_filled_state_shares": {"O": 0.95, "Si": 0.04, "Hf": 0.0, "Al": 0.0, "Mg": 0.02}, "lowest_empty_state_shares": {"O": 0.37, "Si": 0.0, "Hf": 0.62, "Al": 0.0, "Mg": 0.0}, "threshold_shift_V": 0.292, "largest_force_left_eV_per_angstrom": 0.247, "dopants": {"Al": {"effective_coordination_number": 4.34, "oxygen_bond_angstrom": 1.801, "share_of_its_oxygens_on_Si": 0.56, "share_of_its_oxygens_on_Hf": 0.67}, "Mg": {"effective_coordination_number": 4.39, "oxygen_bond_angstrom": 2.03, "share_of_its_oxygens_on_Si": 0.4, "share_of_its_oxygens_on_Hf": 0.6}}, "Si_O_Si_bridges": 41, "oxygens_on_one_Si": 14, "O_O_bonds": 0}, "structure_from_the_learned_potentials": {"cell_angstrom": [10.5, 10.5, 28.0], "elements": "O O Si Si Si Si O Si O O O Si O O O O O O O O Si Si Si Si O O O O O O O Si O O O O O O Si O Si O O O Si Si Si Si O O Si Si Si O O O Si O O O O O O Si Si Si O O O O O O Hf O O O Hf O Hf O O Hf Hf O Hf O O O O Hf O Hf Hf O O O O O O O O O O O O O O O O Hf O O Hf Hf O Hf O O O O Hf Hf Hf O Hf Hf Hf Hf O O O O O O Hf O O O O Hf Hf O O Hf Al Mg O O Mg O O Al O", "tags": "010000111110011101010010010000100010011011011011111011111011000100110000112111222221222122211122112221212111111212222112121212211211222112112121111111111", "positions_angstrom": [[1.488, 1.186, 7.278], [4.054, 1.589, 10.16], [5.208, 3.607, 6.622], [2.001, 6.512, 8.843], [0.108, 1.765, 7.972], [2.524, 10.424, 7.052], [0.246, 3.234, 11.598], [7.023, 0.356, 12.243], [3.285, 3.301, 11.952], [3.402, 8.597, 12.957], [6.514, 1.81, 11.738], [10.142, 4.735, 8.272], [2.964, 9.984, 8.571], [10.374, 9.702, 9.849], [4.08, 9.548, 10.645], [7.358, 0.67, 13.786], [0.076, 7.246, 5.478], [9.145, 7.424, 13.516], [6.92, 10.474, 6.49], [5.925, 9.665, 12.392], [5.449, 0.636, 6.824], [6.545, 5.991, 6.763], [2.79, 5.476, 15.188], [3.738, 6.014, 6.487], [5.057, 3.62, 8.238], [6.74, 3.835, 10.127], [7.717, 6.801, 6.008], [5.443, 2.107, 6.145], [2.614, 6.814, 5.654], [1.752, 9.341, 6.12], [2.272, 7.214, 10.253], [5.653, 4.68, 9.302], [9.348, 0.839, 7.463], [1.266, 7.563, 7.847], [8.85, 7.894, 10.885], [9.539, 5.99, 7.452], [3.376, 6.123, 8.072], [7.961, 7.558, 16.469], [9.604, 4.323, 11.228], [9.103, 8.836, 6.593], [4.321, 9.708, 12.282], [0.026, 1.756, 9.603], [10.342, 3.314, 7.492], [10.37, 0.86, 12.572], [6.81, 3.4, 11.666], [9.23, 7.217, 6.408], [3.308, 1.759, 11.582], [8.104, 0.66, 15.179], [4.519, 5.125, 10.341], [9.283, 4.434, 9.637], [0.367, 1.66, 11.212], [4.172, 0.146, 9.449], [4.22, 4.646, 11.878], [8.311, 3.821, 12.127], [10.11, 5.736, 11.786], [0.814, 8.007, 12.112], [9.832, 7.312, 12.054], [7.96, 9.428, 8.687], [1.881, 1.081, 11.206], [8.128, 10.374, 11.183], [6.523, 4.466, 6.196], [3.907, 4.44, 6.059], [3.986, 0.092, 6.304], [8.847, 9.352, 10.104], [1.427, 7.761, 6.23], [8.323, 10.082, 7.261], [3.602, 6.572, 16.167], [3.459, 5.843, 12.539], [5.176, 6.732, 6.297], [1.083, 5.178, 8.883], [6.45, 5.825, 8.414], [5.37, 0.556, 8.444], [7.241, 1.387, 18.41], [5.994, 5.806, 18.719], [7.493, 4.401, 20.7], [4.244, 4.392, 17.515], [4.07, 9.986, 17.877], [9.174, 5.829, 18.711], [7.494, 8.182, 22.078], [0.498, 6.935, 20.497], [3.993, 4.407, 20.709], [5.744, 5.518, 20.983], [3.992, 8.185, 22.084], [0.439, 10.419, 17.178], [5.744, 0.273, 20.991], [0.493, 4.406, 20.709], [9.243, 1.636, 22.471], [6.116, 2.965, 18.692], [2.242, 1.641, 22.478], [3.993, 2.937, 22.102], [5.744, 1.638, 22.469], [0.635, 8.952, 18.476], [7.744, 7.325, 18.394], [4.052, 1.506, 17.235], [2.244, 9.333, 22.515], [2.243, 4.085, 22.522], [7.24, 0.953, 16.472], [2.128, 0.162, 18.943], [9.24, 4.081, 22.52], [0.496, 9.66, 20.699], [3.986, 1.688, 20.516], [9.2, 8.607, 18.781], [2.242, 6.891, 22.462], [5.262, 8.218, 18.104], [7.492, 1.683, 20.514], [10.002, 3.384, 17.512], [3.612, 4.165, 14.779], [9.183, 0.928, 18.901], [7.198, 4.154, 16.442], [0.47, 5.375, 17.718], [9.09, 9.878, 15.18], [3.981, 6.936, 20.498], [0.552, 1.606, 18.324], [0.495, 8.183, 22.083], [5.745, 9.329, 22.51], [2.243, 0.279, 20.996], [7.493, 9.656, 20.692], [0.902, 9.086, 14.769], [0.575, 7.452, 16.958], [3.992, 9.66, 20.699], [8.975, 3.806, 15.881], [0.493, 2.936, 22.103], [2.412, 8.268, 15.782], [9.244, 6.886, 22.451], [0.33, 0.49, 14.485], [9.243, 5.517, 20.983], [2.243, 5.523, 20.987], [4.038, 6.6, 18.219], [2.66, 8.347, 17.962], [5.746, 4.083, 22.521], [5.788, 0.188, 18.902], [2.036, 2.916, 18.142], [5.742, 6.889, 22.449], [0.495, 1.688, 20.516], [7.493, 2.934, 22.099], [1.629, 1.733, 15.284], [9.251, 1.888, 15.078], [9.242, 9.326, 22.508], [2.0, 6.659, 14.34], [9.568, 7.749, 15.381], [9.245, 0.273, 20.992], [2.15, 5.757, 18.824], [7.492, 6.93, 20.495], [2.944, 2.876, 16.253], [5.992, 4.351, 17.666], [4.034, 2.796, 18.848], [9.759, 5.581, 15.805], [1.7, 4.726, 16.186], [1.556, 9.032, 10.351], [5.679, 4.213, 12.499], [3.89, 0.738, 12.709], [2.378, 7.19, 12.518], [3.754, 9.628, 15.965]]}, "structure_after_r2SCAN": {"cell_angstrom": [10.5, 10.5, 28.0], "elements": "O O Si Si Si Si O Si O O O Si O O O O O O O O Si Si Si Si O O O O O O O Si O O O O O O Si O Si O O O Si Si Si Si O O Si Si Si O O O Si O O O O O O Si Si Si O O O O O O Hf O O O Hf O Hf O O Hf Hf O Hf O O O O Hf O Hf Hf O O O O O O O O O O O O O O O O Hf O O Hf Hf O Hf O O O O Hf Hf Hf O Hf Hf Hf Hf O O O O O O Hf O O O O Hf Hf O O Hf Al Mg O O Mg O O Al O", "tags": "010000111110011101010010010000100010011011011011111011111011000100110000112111222221222122211122112221212111111212222112121212211211222112112121111111111", "positions_angstrom": [[1.488, 1.186, 7.278], [4.028, 1.6, 10.129], [5.208, 3.607, 6.622], [2.001, 6.512, 8.843], [0.108, 1.765, 7.972], [2.524, 10.424, 7.052], [0.326, 3.371, 11.556], [7.079, 0.402, 12.115], [3.294, 3.37, 11.938], [3.436, 8.694, 12.998], [6.602, 1.821, 11.488], [10.142, 4.735, 8.272], [2.964, 9.984, 8.571], [10.406, 9.751, 9.679], [4.016, 9.571, 10.664], [7.276, 0.86, 13.634], [0.076, 7.246, 5.478], [9.141, 7.682, 13.316], [6.92, 10.474, 6.49], [5.96, 9.72, 12.272], [5.449, 0.636, 6.824], [6.545, 5.991, 6.763], [2.735, 5.791, 14.879], [3.738, 6.014, 6.487], [5.057, 3.62, 8.238], [6.805, 3.918, 10.097], [7.717, 6.801, 6.008], [5.443, 2.107, 6.145], [2.614, 6.814, 5.654], [1.752, 9.341, 6.12], [2.325, 7.218, 10.253], [5.653, 4.68, 9.302], [9.348, 0.839, 7.463], [1.266, 7.563, 7.847], [8.934, 7.864, 10.684], [9.539, 5.99, 7.452], [3.376, 6.123, 8.072], [7.816, 7.737, 16.141], [9.643, 4.418, 11.223], [9.103, 8.836, 6.593], [4.364, 9.805, 12.268], [0.025, 1.81, 9.61], [10.342, 3.314, 7.492], [10.309, 1.061, 12.581], [6.871, 3.415, 11.605], [9.23, 7.217, 6.408], [3.304, 1.831, 11.552], [7.978, 0.815, 15.047], [4.521, 5.099, 10.335], [9.288, 4.495, 9.644], [0.368, 1.779, 11.222], [4.172, 0.146, 9.449], [4.276, 4.688, 11.898], [8.355, 3.869, 12.122], [10.162, 5.826, 11.79], [0.85, 8.166, 11.916], [9.889, 7.427, 11.927], [7.96, 9.428, 8.687], [1.87, 1.16, 11.238], [8.234, 10.332, 11.171], [6.523, 4.466, 6.196], [3.907, 4.44, 6.059], [3.986, 0.092, 6.304], [8.912, 9.365, 10.026], [1.427, 7.761, 6.23], [8.323, 10.082, 7.261], [3.663, 6.923, 15.71], [3.629, 6.014, 12.454], [5.176, 6.732, 6.297], [1.083, 5.178, 8.883], [6.45, 5.825, 8.414], [5.37, 0.556, 8.444], [7.146, 1.92, 18.062], [5.918, 6.238, 18.364], [7.417, 4.847, 20.334], [4.175, 4.842, 17.193], [4.086, 10.422, 17.462], [9.075, 6.233, 18.423], [7.418, 8.628, 21.713], [0.422, 7.381, 20.132], [3.918, 4.852, 20.344], [5.668, 5.963, 20.617], [3.916, 8.63, 21.719], [0.292, 10.777, 16.804], [5.668, 0.719, 20.626], [0.418, 4.852, 20.343], [9.167, 2.082, 22.106], [5.939, 3.42, 18.498], [2.167, 2.086, 22.113], [3.917, 3.382, 21.737], [5.668, 2.084, 22.104], [0.569, 9.3, 18.078], [7.563, 7.838, 18.064], [3.995, 1.944, 16.964], [2.168, 9.779, 22.15], [2.168, 4.531, 22.156], [7.019, 1.034, 16.272], [2.046, 0.529, 18.552], [9.164, 4.527, 22.155], [0.42, 10.106, 20.334], [3.91, 2.133, 20.15], [9.107, 9.053, 18.371], [2.166, 7.336, 22.097], [5.291, 8.634, 17.77], [7.416, 2.129, 20.148], [9.951, 3.752, 17.2], [3.521, 4.44, 14.5], [9.101, 1.405, 18.519], [7.164, 4.244, 16.288], [0.368, 5.754, 17.478], [8.998, 10.058, 15.02], [3.906, 7.382, 20.133], [0.488, 2.001, 17.935], [0.42, 8.629, 21.718], [5.67, 9.775, 22.145], [2.168, 0.725, 20.631], [7.418, 10.102, 20.327], [0.968, 9.388, 14.613], [0.396, 7.717, 16.781], [3.916, 10.106, 20.334], [8.917, 4.077, 15.582], [0.417, 3.382, 21.738], [2.748, 8.692, 15.095], [9.169, 7.332, 22.085], [0.241, 0.734, 14.548], [9.168, 5.962, 20.617], [2.167, 5.969, 20.622], [3.954, 7.028, 17.812], [2.676, 8.785, 17.33], [5.671, 4.528, 22.156], [5.735, 0.657, 18.566], [1.964, 3.366, 17.945], [5.666, 7.335, 22.084], [0.419, 2.134, 20.151], [7.418, 3.38, 21.734], [1.401, 2.153, 15.332], [9.094, 2.072, 15.012], [9.166, 9.772, 22.143], [1.886, 6.86, 13.982], [9.502, 7.954, 15.203], [9.169, 0.719, 20.626], [2.118, 6.236, 18.489], [7.416, 7.375, 20.13], [2.863, 3.293, 16.052], [5.917, 4.743, 17.4], [3.928, 3.294, 18.587], [9.698, 5.846, 15.497], [1.681, 5.142, 15.957], [1.576, 9.12, 10.205], [5.728, 4.174, 12.481], [3.936, 0.827, 12.672], [2.4, 7.239, 12.222], [3.991, 10.108, 15.506]]}, "run_times": ["melt and quench of 2 cells with the learned potential PET-MAD, 64 runs (153 atoms): 1,910 to 5,342 s each on 4 vCPUs (AMD EPYC, Intel Xeon).", "r²SCAN relaxation, 128 runs (153 atoms): 105 to 599 s each on 16 vCPUs (AMD EPYC, Intel Xeon).", "HSE06 single point, 3 runs (153 atoms): 315 to 392 s each on 16 vCPUs (AMD EPYC)."]}